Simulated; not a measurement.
{"material": "amorphous Ge₃₆As₂₈Te₂₆S₁₀", "nominal_atomic_percent": {"As": 28.0, "Ge": 36.0, "S": 10.0, "Te": 26.0}, "how_its_cells_were_made": "A learned potential (a NEP) cooled 6 melts of about 100 atoms (starting temperature 1200 K) at 0.7 K/ps, under 0.3 GPa, and another, PET-MAD, annealed them. VASP, in r²SCAN+rVV10 without spin, then relaxed each glass's atoms and volume at 0 K. The melts were cooled under a load, which was chosen to bring six trial glasses near their measured densities. So fast a quench leaves more disorder than a real glass has, and the composition may really crystallise or unmix.", "cell": "Number 2 of 6. One cell's values scatter about the glass's.", "atoms_in_the_cell": {"As": 28, "Ge": 36, "S": 10, "Te": 26}, "structure": {"method": "A learned potential's quench, last relaxed in r²SCAN+rVV10 by our DFT code.", "cubic_cell_side_angstrom": 14.189, "positions_angstrom": {"As": [[3.82, 0.22, 10.53], [11.75, 14.14, 5.44], [0.23, 8.93, 0.42], [5.27, 1.85, 9.34], [3.72, 10.78, 10.77], [1.38, 12.87, 5.9], [10.38, 5.99, 1.13], [7.88, 0.26, 12.63], [14.16, 11.32, 3.12], [0.24, 10.46, 12.66], [14.19, 0.58, 10.38], [2.76, 1.86, 12.07], [8.84, 4.42, 14.12], [3.63, 8.32, 10.38], [13.22, 12.09, 14.15], [9.02, 5.85, 10.05], [0.79, 9.24, 4.05], [13.36, 8.47, 5.81], [6.02, 13.44, 13.99], [9.31, 13.34, 0.12], [12.55, 0.84, 8.53], [3.14, 9.26, 7.09], [12.6, 10.31, 1.55], [1.95, 0.48, 8.85], [12.61, 2.67, 14.0], [7.49, 12.62, 1.61], [1.29, 12.34, 8.3], [5.39, 8.56, 6.43]], "Ge": [[5.4, 12.61, 7.36], [13.29, 12.21, 5.24], [7.17, 7.67, 12.65], [13.08, 1.55, 4.18], [4.02, 8.36, 0.49], [11.12, 12.27, 13.0], [9.41, 8.66, 12.96], [7.41, 10.03, 1.65], [10.45, 0.35, 9.94], [13.6, 5.0, 4.98], [4.49, 2.74, 13.54], [7.53, 12.95, 10.69], [6.2, 0.84, 4.46], [5.79, 8.34, 3.83], [10.47, 1.07, 1.38], [12.08, 3.18, 9.32], [14.14, 3.09, 10.65], [5.26, 4.9, 2.05], [6.68, 5.71, 14.17], [9.96, 5.93, 7.8], [6.16, 10.94, 10.92], [2.67, 3.36, 5.09], [0.49, 1.86, 0.95], [6.08, 10.79, 5.75], [6.71, 14.18, 8.72], [3.52, 11.32, 8.38], [6.08, 7.73, 10.39], [2.0, 3.36, 2.31], [12.22, 4.38, 1.5], [5.75, 1.39, 0.96], [3.99, 2.05, 7.09], [7.82, 3.17, 7.64], [10.48, 10.43, 11.5], [2.38, 10.67, 5.25], [9.28, 7.99, 4.89], [0.94, 6.42, 8.47]], "S": [[0.28, 2.77, 5.51], [9.54, 8.01, 7.14], [9.5, 4.24, 6.46], [3.36, 4.3, 0.59], [4.5, 1.18, 2.77], [11.5, 0.03, 12.01], [4.43, 14.15, 5.96], [7.15, 9.53, 9.5], [14.07, 0.38, 2.59], [9.54, 9.6, 0.79]], "Te": [[0.31, 5.5, 2.28], [12.75, 9.47, 10.77], [11.36, 6.9, 13.02], [2.33, 10.45, 0.88], [6.0, 9.93, 13.38], [2.67, 7.29, 12.55], [11.68, 7.7, 3.85], [9.62, 3.25, 10.37], [11.25, 3.35, 3.69], [8.6, 0.62, 7.08], [9.64, 11.91, 9.44], [12.2, 10.52, 6.87], [4.43, 11.24, 3.69], [7.64, 6.24, 3.96], [8.49, 10.56, 4.64], [1.98, 5.93, 5.96], [0.08, 4.41, 12.83], [10.2, 13.49, 3.38], [12.55, 5.33, 7.87], [1.9, 4.07, 9.28], [1.76, 0.07, 13.69], [3.7, 6.88, 2.92], [8.09, 2.58, 1.81], [5.9, 4.25, 12.06], [5.89, 3.38, 5.58], [6.68, 5.71, 8.82]]}}, "density": {"method": "The volume that VASP's r²SCAN+rVV10 gave after the learned potential's quench.", "known_error": "It was about 4% under the measured density in 32 chalcogenide glasses and films.", "g_per_cm3": 4.85}, "thermal_conductivity": {"method": "Calculated by the harmonic theory of Allen and Feldman, in r²SCAN+rVV10 without spin, by our plane-wave PAW DFT code. That relaxed the cell's atoms again at its volume, to 0.003 eV/Å, and found its force constants by perturbation theory, at 300 eV and Γ. They were interpolated to 4×4×4 wavevectors, with the long-ranged forces of the Born charges. A mode's diffusivity sums its couplings to the others by the heat flux, and we gave that sum's delta function a Gaussian's standard deviation of 0.43 meV, which is four spacings of the lower half of the modes. The modes have Bose–Einstein statistics, and the structure is frozen at every temperature. Anharmonicity, the long free paths of sound waves, any electrons' heat and a film's interfaces are left out.", "known_error": "It usually reads low, and it failed its check on changes. For about 35 chalcogenide glasses and films at room temperature, it gave a median of about 0.75 of the measured value, and 0.6 to 1.15 for eight in ten. Most bulk selenides read about 0.7, as did Ge₂Sb₂Te₅, the best-measured film, while one laboratory's films and two Te-rich glasses mostly read high. It followed the changes among bulk Ge–Ga–Se glasses, but among like tellurides it did worse than assuming none. Other temperatures are unchecked, and many such glasses soften or crystallise below 600 K.", "at_300_k_w_per_m_k": 0.164, "along_x_y_and_z_at_300_k_w_per_m_k": [0.173, 0.152, 0.166], "by_temperature_w_per_m_k": {"100 K": 0.148, "150 K": 0.157, "200 K": 0.161, "250 K": 0.162, "300 K": 0.164, "400 K": 0.165, "500 K": 0.165, "600 K": 0.165}}, "dielectric_response": {"method": "Perturbation theory in r²SCAN+rVV10 by our DFT code, on one shifted k-point, with the ions' part from the harmonic modes at Γ. One soft mode can dominate that part in a cell.", "known_error": "These weren't checked against measurements, and defect levels in a quenched cell's gap can inflate them. In 99 chalcogenide cells the electronic constant was a median 6% above that of a method in VASP, and the static one 9%. In this cell, the program warned that the k-points may be too few for this response.", "electronic_dielectric_constant": 13.7, "static_dielectric_constant": 21.0, "mean_born_charges_e": {"As": -0.17, "Ge": 1.83, "S": -2.3, "Te": -1.46}}, "run_times": ["r²SCAN+rVV10 relaxation, perturbation theory with a field and Allen–Feldman sums in our DFT code (100 atoms): 890 s on 16 vCPUs (AMD EPYC)."]}